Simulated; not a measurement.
{"formula": "SrPd2F8", "space_group": "C2/m", "property": "magnetic ground state among collinear orders", "method": {"name": "r²SCAN", "program": "dft", "known_error": "On insulators without a U in our tests, it told rightly whether a magnet has a net moment or is an antiferromagnet in 124 of 135, missed measured ordered moments by 0.4 μB on average, and gave an order to 9 of 22 that really have none. Its competing phases and elements may have used one too. Put on one zero, their energies agreed within 0.13 meV per atom in nine of ten, but about one magnetic run in fifty ended in another state."}, "notes": ["The moments are spins alone, and a site's is that within a sphere whose radius is about 0.4 of its atom's shortest bond."], "caution": "Some of these results are doubtful; see the notes after them.", "structure": {"cell": {"a": 9.781, "b": 7.66, "c": 4.47, "beta": 97.59}, "sites": [["Sr", "2a", 0, 0, 0], ["Pd", "4i", 0.3818, 0, 0.7285], ["F", "4i", 0.1836, 0, 0.696], ["F", "4i", 0.4097, 0, 0.2351], ["F", "8j", 0.1159, 0.2487, 0.2634]], "relaxed_in": "r²SCAN", "starting_structure": "a calculated one from the Alexandria database"}, "values": {"magnetic_order": "antiferromagnetic", "kind_of_order_is_decided_in_this_method": true, "net_moment_μB_per_formula_unit": 0.0, "site_moments_μB": {"Pd": [0.53, -0.53]}, "list_of_orders": [{"order": "the ground state's order (spins opposed in none of the Pd–Pd pairs at 3.22 Å, all at 3.41 Å, all at 4.52 Å and half at 4.87 Å)", "energy_meV_per_magnetic_atom": -92}, {"order": "spins opposed in none of the Pd–Pd pairs at 3.22 Å, all at 3.41 Å, all at 4.52 Å and all at 4.87 Å", "energy_meV_per_magnetic_atom": -92}, {"order": "spins opposed in none of the Pd–Pd pairs at 3.22 Å, all at 3.41 Å, all at 4.52 Å and none at 4.87 Å", "energy_meV_per_magnetic_atom": -92}, {"order": "spins opposed in all of the Pd–Pd pairs at 3.22 Å, none at 3.41 Å, all at 4.52 Å and half at 4.87 Å", "energy_meV_per_magnetic_atom": -88}, {"order": "parallel spins", "energy_meV_per_magnetic_atom": 0}]}, "ground_state": {"method": "r²SCAN", "program": "dft", "energy_above_hull_meV_per_atom": 89}, "notes_on_the_results": {"notes": ["By their coarse meshes of k-points, the list's energies can be several meV off.", "Spins are parallel out to 3.12 Å, and opposed in all of the Pd–Pd pairs at 3.28 Å and in all at 4.47 Å. The spins form (1 1 −1) layers 1.1 to 2.6 Å apart, two up and two down. The pairs that F bridges at over 140° are Pd–F–Pd at 4.47 Å (166°), all opposed.", "This is the lowest state found from 18 collinear starts. The list's distances and energies, per Pd, are from rougher runs with fewer k-points, on the structure relaxed from parallel spins. With the two compared states relaxed and with the full k-points, this state lies 114 meV per Pd below parallel spins. The list leaves out further states, from −88 up.", "Without a U, the gap in r²SCAN of a compound with moments on an open d shell can be several times too narrow."]}}